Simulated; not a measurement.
{"formula": "Zr3AlC", "space_group": "Cmcm", "property": "electron–phonon coupling and superconductivity", "method": {"name": "Harmonic phonons and their coupling to the electrons by linear response in r²SCAN, without spin–orbit coupling, and then the isotropic Eliashberg equations, with an assumed μ* of 0.13, the conventional value (arXiv:cond-mat/9604124), which we take at the phonons' root mean square energy", "program": "dft", "known_error": "In our tests on 39 superconductors it gave 0.3 to 5.5 times the measured transition temperature, and typically 1.3 times, on 20 its λ was typically 1.5 times the value inferred from experiment, and a few metals that hardly superconduct, or don't, got transitions of up to 12 K."}, "notes": ["The mesh of phonons stands for a supercell 12 Å wide. The electrons' smearing of 0.4 eV, with which the phonons were calculated, can hide a weak charge-density wave. For the sums over the Fermi surface, the phonons and their coupling were interpolated onto a much denser mesh.", "With an eighth of the points on the mesh for the Fermi surface, λ comes out within 1%, and the transition within 0.1 K. The full mesh's density of states is within 3% of the converged one. The phonons' own mesh wasn't refined. At q = (0, 0, 0.5), q = (0, 1, 0), q = (0.5, 0.5, 0) and q = (0.5, 0.5, 0.5) in the reciprocal axes of the cell that is given, where a distortion would double the primitive cell, the phonons are merely interpolated, so an instability there could be missed.", "Our own script gets the gap at 0 K, which is Δ and not 2Δ, from the isotropic transition by Mitrović's fit, the coherence length from that gap, and the penetration depth from λ and the plasma energy, as means over directions for a crystal without defects."], "caution": "Some of these results are doubtful; see the notes after them.", "structure": {"cell": {"a": 3.409, "b": 11.671, "c": 9.15}, "sites": [["Zr", "4c", 0, 0.0439, 0.25], ["Zr", "8f", 0, 0.3722, 0.0419], ["Al", "4c", 0, 0.7491, 0.25], ["C", "4a", 0, 0, 0]], "relaxed_in": "r²SCAN", "starting_structure": "a calculated one from the Alexandria database"}, "values": {"electron_phonon_coupling_lambda": 0.41, "lambda_by_the_element_that_moves": {"Zr": 0.3, "Al": 0.07, "C": 0.04}, "three_lowest_branches_share_of_lambda_percent": 23, "most_strongly_coupled_share_of_the_zone_that_gives_half_of_lambda_percent": 42, "superconducting_temperature_K": 0.5, "superconducting_temperature_at_other_mu_star_K": {"0.10": 1.1, "0.16": 0.18}, "superconducting_temperature_anisotropic_K": 0.56, "superconducting_temperature_by_mcmillans_formula_K": 0.57, "superconducting_temperature_by_allen_and_dynes_formula_K": 0.58, "superconducting_gap_meV": 0.076, "london_penetration_depth_nm": 62, "coherence_length_nm": 760, "sommerfeld_coefficient_with_phonon_enhancement_mJ_per_K2_per_mol_of_formula_units": 11, "states_of_both_spins_at_fermi_level_per_eV_per_atom": 0.64, "plasma_energy_eV": 3.8, "root_mean_square_fermi_speed_1e6_m_per_s": 0.39, "coupling_weighted_logarithmic_mean_phonon_energy_meV": 21, "coupling_weighted_root_mean_square_phonon_energy_meV": 28, "lambda_times_mean_square_phonon_energy_meV2": 330, "phonon_energy_below_which_half_of_lambda_lies_meV": 20, "highest_phonon_energy_meV": 68}, "ground_state": {"method": "r²SCAN", "program": "dft", "energy_above_hull_meV_per_atom": 2, "magnetic_order": "none"}, "notes_on_the_results": {"notes": ["The anisotropic transition temperature is from equations that let the gap vary over the Fermi surface, and follow the density of states away from the Fermi level. At a quarter of that temperature, the middle 90% of the states at the Fermi level have gaps of 0.057 to 0.102 meV, a spread of 54% of their mean. With a transition under 1 K, that spread is unsure, and isn't among the values."]}, "run_times": {"this_property": ["r²SCAN single point, 2 runs (10 atoms): 6 s (81 k-points) and 19 s (576 k-points) on 4 vCPUs (Intel Xeon).", "r²SCAN relaxation (10 atoms, 192 k-points, 3 steps): 7 s on 16 vCPUs (Intel Xeon).", "r²SCAN DFPT electron–phonon coupling with its ground state, Boltzmann resistivity and Eliashberg equations (10 atoms, 270 k-points, 10-point q-mesh, 5,120-point fine k- and q-mesh): 63 min on 60 vCPUs (Intel Xeon).", "Together these used 63 vCPU-hours."]}}